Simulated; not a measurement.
{"formula": "Hf3AsN", "space_group": "Cmcm", "property": "Bader charges", "method": {"name": "r²SCAN, with Bader's analysis of the density", "program": "our DFT code", "known_error": "In our tests on over 100 crystals, our DFT code's and VASP's mean charges of an element differed by 0.01 e in the median, and by about 0.3 e at most, in perchlorates, where our DFT code's match a calculation with all the electrons."}, "notes": ["Sites are numbered by element in the order of the structure's list, and are given only where an element's atoms differ by 0.05 e or more.", "A Bader charge is not an oxidation state: in a salt it's usually smaller, and in an alloy it also counts how the atoms share the space.", "Our own script averages the atoms' charges, and gives any maximum of the density on a bond between two like atoms of a non-metal or metalloid to those atoms.", "Electrons between the atoms, as in an electride, count as an atom's unless the density has a maximum there.", "The values leave out spin–orbit coupling."], "structure": {"cell": {"a": 3.42, "b": 11.116, "c": 8.412}, "sites": [["Hf", "4c", 0, 0.0572, 0.25], ["Hf", "8f", 0, 0.3669, 0.0557], ["As", "4c", 0, 0.7431, 0.25], ["N", "4a", 0, 0, 0]], "relaxed_in": "r²SCAN", "starting_structure": "a calculated one from the Alexandria database"}, "values": {"mean_charges_e": {"Hf": 1.3, "As": -1.91, "N": -1.98}, "charges_of_unlike_sites_e": {"Hf1": 1.44, "Hf2": 1.23}, "mean_basin_volumes_Å3": {"Hf": 15.0, "As": 22.8, "N": 12.2}}, "ground_state": {"method": "r²SCAN", "program": "our DFT code", "energy_above_hull_meV_per_atom": 0, "magnetic_order": "none"}, "run_times": {"this_property": ["Our DFT code, r²SCAN single point with Bader charges (10 atoms, 576 k-points): 63 s on 4 vCPUs (AMD EPYC)."]}}